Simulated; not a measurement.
{"formula": "SrBi2O(BO3)2", "space_group": "P6_3/m", "property": "orbital make-up of the electronic states", "method": {"name": "r²SCAN+rVV10, with Löwdin's projections of the states", "program": "our DFT code", "known_error": "In our tests on 61 crystals, our DFT code and VASP agreed within 0.05 eV on a centre and 1 point on a share nine times in ten, but another choice of orbitals often changes a share by 10 to 60% of itself, and typically moves a centre by 0.1 eV, or by 0.3 for an early metal's d and 0.7 for a metal's p."}, "notes": ["Our DFT code projects the states on free atoms' orbitals, made orthogonal by Löwdin's method, and our own script averages over energy, so counts and shares are approximate.", "A shell's centre is the mean energy of the middle 80% of its filled states, over all its element's atoms, and its marks are the means around their 10% and 90% points. Its count includes its share of the bonds, so a formally empty shell has one too.", "What a shell has below the lowest energy that is counted, as in the 2s bands of N, O and F, is left out, so its count can be short.", "Energies are from the valence-band top, and states are counted down to −12 eV, or −17 for Bi 6s. A shell may have gaps between its marks, so its centre is a mean and needn't be a level. Weight in a distant band can pull a mark far out, and the centre too.", "The shares of the highest filled and the lowest empty state are means over any states that are degenerate with them. Those within 0.3 eV can differ, since a flatter band nearby can outweigh that state.", "The rest of the states lies in shells that aren't named, such as most elements' outer s, or in no orbital, as between the atoms. Most metals' empty p shells aren't projected on, so their neighbours' counts and shares take in part of that weight.", "The empty d shell of Sr is projected on for the shares, and not for the counts.", "The d shell of Sr is wide enough to take in part of the neighbours' states, so its weight in the filled states can be too high.", "These states are calculated without spin–orbit coupling, which would split Bi 6p.", "The remaining notes are on the crystal's structure and ground state.", "Without spin–orbit coupling, a wide gap in r²SCAN+rVV10 of an oxide of Bi is typically within about 10% of the measured edge of absorption.", "With spin–orbit coupling a gap in r²SCAN+rVV10 is usually too narrow, so it needn't be nearer the real one than the gap without."], "caution": "The crystal's structure or ground state is in some doubt; see the notes after the results.", "values": {"filled_shells": {"Bi 6s": {"electrons_per_atom": 1.8, "centre_eV": -8.35, "lower_mark_eV": -10.2, "upper_mark_eV": -1.3}, "Bi 6p": {"electrons_per_atom": 1.3, "centre_eV": -3.64, "lower_mark_eV": -6.1, "upper_mark_eV": -1.4}, "B 2p": {"electrons_per_atom": 1.0, "centre_eV": -4.58, "lower_mark_eV": -6.0, "upper_mark_eV": -2.9}, "O 2p": {"electrons_per_atom": 5.0, "centre_eV": -2.87, "lower_mark_eV": -5.9, "upper_mark_eV": -0.8}}, "shares_within_0.3_eV_of_the_valence_band_top_percent": {"O 2p": 81, "Bi 6s": 12, "Bi 6p": 4, "Sr 4d": 1, "the rest": 2}, "shares_within_0.3_eV_of_the_conduction_band_bottom_percent": {"Bi 6p": 68, "O 2p": 13, "Sr 4d": 5, "B 2p": 2, "Bi 6s": 1, "the rest": 10}, "shares_of_the_highest_filled_state_percent": {"O 2p": 78, "Bi 6s": 15, "Bi 6p": 4, "the rest": 2}, "shares_of_the_lowest_empty_state_percent": {"Bi 6p": 63, "O 2p": 17, "Sr 4d": 7, "B 2p": 3, "Bi 6s": 1, "the rest": 9}}, "structure": {"cell": {"a": 9.117, "c": 12.777}, "sites": [["Sr", "6h", 0.0471, 0.3721, 0.25], ["Bi", "12i", 0.0306, 0.3438, 0.5877], ["B", "4e", 0, 0, 0.1162], ["B", "4f", "1/3", "2/3", 0.0801], ["B", "4f", "1/3", "2/3", 0.6337], ["O", "6h", 0.038, 0.6627, 0.25], ["O", "12i", 0.0295, 0.8663, 0.6153], ["O", "12i", 0.175, 0.5225, 0.0808], ["O", "12i", 0.2023, 0.699, 0.6313]], "relaxed_in": "r²SCAN+rVV10", "starting_structure": "a calculated one from the Materials Project"}, "ground_state": {"method": "r²SCAN+rVV10", "program": "our DFT code", "energy_above_hull_meV_per_atom": 0, "magnetic_order": "none"}, "notes_on_the_results": {"notes": ["The remaining notes are on the crystal's structure and ground state.", "The ground state's band edges weren't searched for again with spin–orbit coupling, so its gap with that may be too wide."]}, "run_times": {"this_property": ["Our DFT code, r²SCAN+rVV10 single point with density of states, 2 runs (72 atoms, 48 k-points, 245-point k-mesh for the density of states): 3.4 to 4.2 min each on 16 vCPUs (Intel Xeon).", "Of these, the runs added for the analysis of the shells (methods run: r²SCAN+rVV10) used 55 vCPU-minutes.", "Of these, the runs added for the analysis of the band edges (methods run: r²SCAN+rVV10) used 67 vCPU-minutes.", "A calculation may also rest on runs that weren't added for it."]}}